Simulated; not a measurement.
{"formula": "NaCeO2", "space_group": "I4_1/amd", "property": "relaxed structure and formation energy", "method": {"name": "r²SCAN+U (U = 1 eV on Ce)", "program": "dft", "known_error": "On oxides and halides of Ce and uranium in our tests, it missed measured formation enthalpies by 0.04 eV per atom on average."}, "notes": ["A learned potential took the relaxation's first steps, and DFT finished it. No distortion of lower symmetry was looked for, except any that an order of spins or orbitals brings, so the crystal may be unstable against one.", "The hull is built from a list of measured and predicted phases of these elements, in the same method. Most of those were relaxed by a learned potential and then loosely by DFT, which in a few left the potential's cell as it was.", "The energies of the metals with a U, and of O₂, F₂ and Cl₂, each have a shift that is fitted to measured formation enthalpies.", "The formation energy is relative to bcc Na, Ce's fitted energy and O₂'s fitted energy.", "The relaxed crystal is itself among the listed phases, one from the Materials Project.", "The electrons with a U may settle in several states, and this is the lowest that a search found in this cell. The moment on Ce is the spin alone, without the orbital moment, which opposes the spin and is usually larger.", "In our tests on UO₂, CeO₂ and CeF₃, the gap in r²SCAN+U was about 1 to 3 eV too narrow (against the measured gaps in Chen and Kaltsoyannis, J. Phys. Chem. C 126, 11426, 2022; Lukens et al., Chemical Science, 2023; and Itoh et al., Journal of Luminescence, 2009).", "r²SCAN+U can choose the wrong magnetic order, or give one to a crystal that really has none."], "values": {"formation_energy_eV_per_atom": -2.999, "energy_above_hull_meV_per_atom": 0, "band_gap_eV": 1.2, "gap_is_direct": true, "least_direct_gap_eV": 1.2, "density_g_per_cm3": 5.15, "volume_Å3_per_atom": 15.73, "magnetic_order": "antiferromagnetic", "kind_of_order_is_decided_in_this_method": true, "net_moment_μB_per_formula_unit": 0.0, "dimensions_of_bonding": 3, "is_polar": false, "nearest_neighbours_Å": {"Ce–O": 2.41, "Na–O": 2.41}, "neighbours": {"Na": "6 O (4 at 2.41 and 2 at 3.10 Å) [NaO₆ octahedron, uneven bonds, angles 82 to 98°]", "Ce": "6 O (4 at 2.41 and 2 at 2.42 Å) [CeO₆ octahedron, angles 82 to 98°]", "O": "3 Na (2 at 2.41 and 1 at 3.10 Å) and 3 Ce (2 at 2.41 and 1 at 2.42 Å)"}, "shortest_distances_of_other_pairs_Å": {"Na–Ce": 3.38, "Na–Na": 3.65, "Ce–Ce": 3.65}, "lowest_mixture_of_other_formulas": [{"formula": "Na2CeO3", "space_group": "C2/c", "share_of_atoms": 0.5, "formation_energy_eV_per_atom": -2.722, "structure_is_from": "the Materials Project"}, {"formula": "Ce2O3", "space_group": "Ia-3", "share_of_atoms": 0.417, "formation_energy_eV_per_atom": -3.795, "structure_is_from": "the Materials Project"}, {"formula": "Na", "share_of_atoms": 0.083}], "energy_above_that_mixture_meV_per_atom": -57}, "structure": {"origin_choice": 2, "cell": {"a": 4.776, "c": 11.037}, "sites": [["Na", "4a", 0, 0.75, 0.125], ["Ce", "4b", 0, 0.25, 0.375], ["O", "8e", 0, 0.25, 0.1555]], "relaxed_in": "r²SCAN+U (U = 1 eV on Ce)", "before_relaxation": {"source": "a calculated one from the Materials Project", "space_group": "I4_1/amd", "origin_choice": 2, "cell": {"a": 4.79, "c": 10.935}, "sites": [["Na", "4a", 0, 0.75, 0.125], ["Ce", "4b", 0, 0.25, 0.375], ["O", "8e", 0, 0.25, 0.1542]]}}, "notes_on_the_results": {"notes": ["Through its 6 O, Na shares edges with 4 Na and 8 Ce, and corners with 4 Na (Na–O–Na 164°) and 2 Ce. Through its 6 O, Ce shares edges with 8 Na and 4 Ce, and corners with 2 Na and 4 Ce (Ce–O–Ce 164°).", "Learned potentials relaxed some other structures of this formula and put them higher, and DFT didn't calculate them, so one may still be lower. The nearest are in space groups C2/c and R-3m, and are estimated to lie about 20 and 35 meV per atom higher.", "Occupations of the f shells' natural orbitals, out of 1 for each spin, with U = 1 eV on Ce: Ce, majority 0.99, 0.04 × 3, 0.01 × 3 and minority 0.03 × 3, 0.01 × 3, 0.00.", "The band gap is direct, at Γ."]}, "run_times": {"relaxation_and_ground_state": ["The learned potential PET-MAD, first guess at the structure, which DFT may not use (8 atoms): 11 s on 4 vCPUs (Intel Xeon).", "r²SCAN+U single point, 15 runs: from 8 s (8 atoms, 75 k-points, light settings) to 94 s (8 atoms, 288 k-points, spin-polarised) on 4 vCPUs (Intel Xeon), summing to 8.9 min.", "r²SCAN+U search for the lowest filling of the orbitals, 2 runs (8 atoms, 3×3×3 k-mesh, spin-polarised, light settings): 8 to 15 s each on 4 vCPUs (Intel Xeon).", "r²SCAN+U relaxation (8 atoms, 147 k-points, spin-polarised, 6 steps): 68 s on 4 vCPUs (Intel Xeon).", "r²SCAN+U single point with band energies, 2 runs (8 atoms, 288 k-points, spin-polarised): 73 s (bands at 7 k-points) and 90 s (bands at 55 k-points) on 4 vCPUs (Intel Xeon).", "Together these used 53 vCPU-minutes."]}}